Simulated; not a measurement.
{"formula": "C14H14Cl2N4Pb", "space_group": "P2/c", "property": "band gap under pressure", "method": {"name": "r²SCAN+rVV10, from cells of slightly less and more volume with the shape and atoms relaxed, at 0 K", "program": "dft", "known_error": "In our tests of r²SCAN on nine mostly stiff crystals without moments, the gap's dE/d ln V was on average 1.0 eV from the measured one and its dE/dP 7 meV per GPa, though a soft crystal's error per GPa can be many times that."}, "notes": ["Its molecules, chains or layers are only weakly bound to one another, so the modulus, and any slope per GPa, is rough.", "The slopes leave out spin–orbit coupling, which can change them.", "The remaining notes are on the crystal's structure and ground state.", "Without spin–orbit coupling, the gap in r²SCAN+rVV10 of a halide of Tl or Pb is typically about 10% too narrow."], "caution": "Some of these results are doubtful; see the notes after them.", "structure": {"cell": {"a": 12.891, "b": 4.008, "c": 15.9, "beta": 97.18}, "sites": [["Pb", "2e", 0, 0.0159, 0.25], ["C", "4g", 0.1484, 0.0441, 0.0837], ["C", "4g", 0.22, 0.0201, 0.5276], ["C", "4g", 0.2522, 0.2118, 0.6928], ["C", "4g", 0.312, 0.191, 0.5559], ["C", "4g", 0.3281, 0.2849, 0.6415], ["C", "4g", 0.3666, 0.1568, 0.4072], ["C", "4g", 0.3875, 0.276, 0.4968], ["N", "4g", 0.1634, 0.0511, 0.6648], ["N", "4g", 0.4658, 0.4592, 0.5281], ["H", "4g", 0.0762, 0.1764, 0.0628], ["H", "4g", 0.2017, 0.0612, 0.9627], ["H", "4g", 0.2607, 0.2877, 0.7589], ["H", "4g", 0.293, 0.2636, 0.3771], ["H", "4g", 0.3566, 0.1138, 0.9058], ["H", "4g", 0.3982, 0.4185, 0.6662], ["H", "4g", 0.4304, 0.2248, 0.372], ["Cl", "4g", 0.0955, 0.4734, 0.8635]], "relaxed_in": "r²SCAN+rVV10", "starting_structure": "a measured one from the Crystallography Open Database"}, "values": {"gap_slope_with_pressure_meV_per_GPa": -223, "gap_slope_with_log_volume_eV": 2.24, "least_direct_gap_slope_with_log_volume_eV": 2.23, "hydrostatic_bulk_modulus_GPa": 10.0}, "ground_state": {"method": "r²SCAN+rVV10", "program": "dft", "energy_above_hull_meV_per_atom": 223, "band_gap_eV": 2.05, "band_gap_with_spin_orbit_eV": 2.03, "magnetic_order": "none"}, "notes_on_the_results": {"notes": ["With 2% less and more volume (steps of 0.02 in ln V), and the shape and atoms relaxed, the pressure changes by +0.21 and −0.19 GPa, which is a bulk modulus of 10.0 GPa. Each 1% of volume changes a by −0.27%, b by 0.24% and c by 0.99%, and the angles too.", "The r²SCAN+rVV10 gap changes by −46 meV when squeezed and by +43 meV when stretched, so dE/d ln V is 2.24 eV and dE/dP is −223.3 meV per GPa.", "The least direct gap changes by −46 meV when squeezed and by +43 meV when stretched, so its dE/d ln V is 2.23 eV and its dE/dP is −223.0 meV per GPa.", "Its elastic constants didn't settle whether the structure is mechanically stable, and these results are for it with its symmetry kept."]}, "run_times": {"this_property": ["r²SCAN+rVV10 relaxation in a fixed cell, 9 runs (70 atoms, 60 k-points): from 33 s (1 step) to 3.4 min (9 steps) on 16 vCPUs, summing to 11 min.", "r²SCAN+rVV10 single point with band energies, 3 runs (70 atoms, 12 k-points, bands at 23 k-points): 10 to 13 s each on 16 vCPUs (AMD EPYC), summing to 35 s.", "Together these used 3.2 vCPU-hours."]}}